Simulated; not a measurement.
{"formula": "C10H16N6NiO6", "space_group": "P2_1/c", "property": "magnetic ground state among collinear orders", "method": {"name": "r²SCAN+rVV10", "program": "dft", "known_error": "On insulators without a U in our tests, it told rightly whether a magnet has a net moment or is an antiferromagnet in 124 of 135, missed measured ordered moments by 0.4 μB on average, and gave an order to 9 of 22 that really have none. Its competing phases and elements may have used any of our builds. Put on one zero, their energies agreed within 0.13 meV per atom in nine of ten, but about one magnetic run in fifty ended in another state."}, "notes": ["The moments are spins alone, and a site's is that within a sphere whose radius is about 0.4 of its atom's shortest bond.", "A label such as N1 counts that element's sites, in the structure's order.", "Without a U, the gap in r²SCAN+rVV10 of a compound with moments on an open d shell can be several times too narrow."], "caution": "Some of these results are doubtful; see the notes after them.", "values": {"magnetic_order": "ferromagnetic", "kind_of_order_is_decided_in_this_method": false, "net_moment_μB_per_formula_unit": 2.0, "magnetisation_T": 0.064, "site_moments_μB": {"Ni": 1.6, "N1": 0.04}, "list_of_orders": [{"order": "spins opposed in all of the Ni–Ni pairs at 5.24 Å, all at 8.91 Å and half at 9.10 Å", "energy_meV_per_magnetic_atom": -0.4}, {"order": "spins opposed in all of the Ni–Ni pairs at 5.24 Å, none at 8.91 Å and all at 9.10 Å", "energy_meV_per_magnetic_atom": -0.4}, {"order": "spins opposed in all of the Ni–Ni pairs at 5.24 Å, none at 8.91 Å and half at 9.10 Å", "energy_meV_per_magnetic_atom": -0.4}, {"order": "spins opposed in all of the Ni–Ni pairs at 5.24 Å, none at 8.91 Å and none at 9.10 Å", "energy_meV_per_magnetic_atom": -0.4}, {"order": "parallel spins", "energy_meV_per_magnetic_atom": 0}]}, "structure": {"cell": {"a": 5.242, "b": 15.88, "c": 8.907, "beta": 99.46}, "sites": [["Ni", "2a", 0, 0, 0], ["C", "4e", 0.0489, 0.1772, 0.031], ["C", "4e", 0.1257, 0.2382, 0.5206], ["C", "4e", 0.1381, 0.6504, 0.374], ["C", "4e", 0.2683, 0.5455, 0.826], ["C", "4e", 0.4113, 0.6902, 0.2018], ["O", "4e", 0.24, 0.7133, 0.3061], ["O", "4e", 0.3196, 0.5193, 0.6789], ["O", "4e", 0.333, 0.1311, 0.8861], ["N", "4e", 0.1548, 0.115, 0.9622], ["N", "4e", 0.1838, 0.5713, 0.3641], ["N", "4e", 0.1891, 0.1691, 0.5077], ["H", "4e", 0.1262, 0.5963, 0.8148], ["H", "4e", 0.193, 0.0088, 0.3792], ["H", "4e", 0.3247, 0.555, 0.3038], ["H", "4e", 0.304, 0.6556, 0.1059], ["H", "4e", 0.4481, 0.567, 0.8948], ["H", "4e", 0.4462, 0.5593, 0.6475], ["H", "4e", 0.4296, 0.1518, 0.2412], ["H", "4e", 0.485, 0.7491, 0.1643]], "relaxed_in": "r²SCAN+rVV10", "starting_structure": "a measured one from the Crystallography Open Database"}, "ground_state": {"method": "r²SCAN+rVV10", "program": "dft", "energy_above_hull_meV_per_atom": 352}, "notes_on_the_results": {"notes": ["By their coarse meshes of k-points, the list's energies can be several meV off.", "The lowest orders that were compared lie within 1 meV per magnetic atom of each other, so in this method the crystal would order only below about 10 K, if at all, unless other pairs of spins couple more strongly.", "The magnetic order is undecided, since the lowest states are too close to rank with confidence. One of them has opposed spins and no net moment, and the values are for another.", "No state is clearly lower than this one, of those found from nine collinear starts. The list's distances and energies, per Ni, are from rougher runs with fewer k-points, on the structure relaxed from parallel spins. With the full k-points, and relaxed only where that promised a gain, the best other state (spins opposed in all of the pairs at 5.24 Å, none at 8.91 Å and all at 9.10 Å) lies 0.4 meV per Ni lower. That is so slight that parallel spins are shown by convention. The list leaves out further states, from 0.0 up."]}}